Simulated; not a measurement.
{"formula": "Y3Co2Ge4", "space_group": "C2/m", "property": "orbital make-up of the electronic states", "method": {"name": "r²SCAN, with Löwdin's projections of the states", "program": "our DFT code", "known_error": "In our tests on 61 crystals, our DFT code and VASP agreed within 0.05 eV on a centre and 1 point on a share nine times in ten, but another choice of orbitals often changes a share by 10 to 60% of itself, and typically moves a centre by 0.1 eV, or by 0.3 for an early metal's d and 0.7 for a metal's p."}, "notes": ["Our DFT code projects the states on free atoms' orbitals, made orthogonal by Löwdin's method, and our own script averages over energy, so counts and shares are approximate.", "A shell's centre is the mean energy of the middle 80% of its filled states, over all its element's atoms, and its marks are the means around their 10% and 90% points. Its count includes its share of the bonds, so a formally empty shell has one too.", "Energies are from the Fermi level, and states are counted down to −12 eV, or −17 for Y 4d, Ge 4s and Ge 4p. A shell may have gaps between its marks, so its centre is a mean and needn't be a level. Weight in a distant band can pull a mark far out, and the centre too.", "Densities of states are of both spins, and are converged to about 5%, except beside narrow peaks and in dips. Those at the Fermi level are averaged over about 0.1 eV, so beside a steep edge they take in its tail.", "The rest of the states lies in shells that aren't named, such as most elements' outer s, or in no orbital, as between the atoms. Most metals' empty p shells aren't projected on, so their neighbours' counts and shares take in part of that weight.", "The d shell of Y is wide enough to take in part of the neighbours' states, so its weight in the filled states and at the Fermi level can be too high.", "The remaining notes are on the crystal's structure and ground state.", "r²SCAN puts the magnetic metals Cr, Fe and Co too low in energy beside many of their compounds, so one that has been made can seem unstable, most of all where that element is among its competing phases.", "r²SCAN can give a metal moments that are too large, or that the real one lacks, and can choose the wrong order."], "values": {"filled_shells": {"Y 4d": {"electrons_per_atom": 2.2, "centre_eV": -2.6, "lower_mark_eV": -8.1, "upper_mark_eV": -0.4}, "Co 3d": {"electrons_per_atom": 7.9, "centre_eV": -2.1, "lower_mark_eV": -3.6, "upper_mark_eV": -0.7}, "Ge 4s": {"electrons_per_atom": 1.4, "centre_eV": -8.99, "lower_mark_eV": -10.6, "upper_mark_eV": -5.1}, "Ge 4p": {"electrons_per_atom": 3.0, "centre_eV": -3.05, "lower_mark_eV": -5.6, "upper_mark_eV": -1.1}}, "states_at_the_fermi_level_per_eV_per_atom": 0.46, "mean_states_per_eV_per_atom_in_ranges_from_the_fermi_level": {"−1.5 to 0 eV": 0.72, "−0.3 to 0 eV": 0.54, "0 to 0.3 eV": 0.44, "0 to 1.5 eV": 0.5}, "shares_at_the_fermi_level_percent": {"Y 4d": 39, "Co 3d": 35, "Ge 4p": 18, "Ge 4s": 2, "the rest": 5}, "states_at_the_fermi_level_per_eV_per_atom_of_its_element": {"Y 4d": 0.54, "Co 3d": 0.74, "Ge 4s": 0.02, "Ge 4p": 0.19}}, "structure": {"cell": {"a": 10.63, "b": 4.159, "c": 8.05, "beta": 107.89}, "sites": [["Y", "2a", 0, 0, 0], ["Y", "4i", 0.3753, 0, 0.3081], ["Co", "4i", 0.3111, 0, 0.6339], ["Ge", "4i", 0.098, 0, 0.4007], ["Ge", "4i", 0.29, 0, 0.9206]], "relaxed_in": "r²SCAN", "starting_structure": "a calculated one from the Materials Project"}, "ground_state": {"method": "r²SCAN", "program": "our DFT code", "energy_above_hull_meV_per_atom": 19, "magnetic_order": "antiferromagnetic"}, "notes_on_the_results": {"notes": ["Within 1.5 eV of the Fermi level the density of states, per eV and atom and averaged over about 0.1 eV, is highest (1.10) at the lower end of that range. Within 1.5 eV of the Fermi level it is lowest (0.39) at the upper end of that range."]}, "run_times": {"this_property": ["Our DFT code, r²SCAN single point with density of states (18 atoms, 175 k-points, 1,053-point k-mesh for the density of states, spin-polarised): 4.5 min on 16 vCPUs (AMD EPYC)."]}}